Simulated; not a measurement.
{"formula": "Rb4IrO5", "space_group": "I4", "property": "band gap", "method": {"name": "HSE06, without phonons or spin–orbit coupling", "program": "dft", "known_error": "In our one test on a magnet of a 4d or 5d metal HSE06's gap was about 2 eV wider than the measured one, and in 44 magnetic insulators of 3d metals it missed by 0.7 eV on average."}, "notes": ["Whether the gap is direct is judged in the zone of the magnetic cell, which is twice as large as the crystal's primitive cell and folds its bands.", "Spin–orbit coupling, which is left out, may change this gap.", "The remaining notes are on the crystal's structure and ground state.", "The magnetic orders were compared without spin–orbit coupling, which is strong on Ir, and can change which is lowest.", "r²SCAN can choose the wrong magnetic order, or give one to a crystal that really has none."], "structure": {"cell": {"a": 8.4, "c": 5.642}, "sites": [["Rb", "8c", 0.0986, 0.2991, 0], ["Ir", "2a", 0, 0, 0.457], ["O", "2a", 0, 0, 0.1297], ["O", "8c", 0.0717, 0.2147, 0.5066]], "relaxed_in": "r²SCAN", "starting_structure": "a calculated one from the Alexandria database"}, "values": {"band_gap_eV": 2.4, "gap_type": "indirect, but nearly direct", "least_direct_gap_eV": 2.43, "band_gap_with_spin_orbit_eV": null}, "ground_state": {"method": "r²SCAN", "program": "dft", "energy_above_hull_meV_per_atom": 26, "band_gap_eV": 1.17, "band_gap_with_spin_orbit_eV": 0.86, "magnetic_order": "antiferromagnetic"}, "notes_on_the_results": {"notes": ["HSE06 with spin–orbit coupling isn't set up here for magnets. The change that the coupling makes in r²SCAN would leave a gap of 2.09 eV, but what it does to this partly filled shell there needn't hold in HSE06."]}, "run_times": {"this_property": ["HSE06 single point with band energies (20 atoms, 16 k-points, bands at 4 k-points, spin-polarised): 69 s on 16 vCPUs (Intel Xeon)."]}}